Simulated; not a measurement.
{"series": "Guests making the same hops into vacancies of amorphous TiN, in which only the guest changes", "guest": "Nb", "host": "amorphous TiN", "what": "One Nb atom on a site of Ti, hopping into a vacancy of that site's element beside it. A real glass needn't diffuse by vacancies, which can close up, above all when it's warm.", "method": "Plane-wave PAW DFT in our DFT code, in neutral cells at the host's own lattice, with a Gaussian smearing of 0.1 eV and no vibrational terms. r²SCAN relaxed the atoms to about 0.025 eV/Å, and ran climbing-image elastic bands to 0.06, at the one k-point (¼, ¼, ¼) and without the program's default test that a top has only one unstable direction. Its energies are single points with a search for lower electronic states, on a shifted 2×2×2 mesh, with a smooth cutoff centred on 510 eV, and are extrapolated to no smearing. PBEsol and RPBE have the same structures, scaled to the host's volume in that functional, with no relaxation or search of their own, so a very low barrier can come out negative. They start from r²SCAN's state, or for a foreign guest from V to Ni afresh, with a moment on it.", "search": "The learned potential PET-MAD-S 1.6 tried 16 random vacancies, each with up to three of its nearest like atoms. 15 stayed open at both ends of a hop with a barrier, and each took its easiest such hop. r²SCAN ran 8 of them for the host's own atom, and these are among those that it confirmed. So they aren't a fair sample of all its sites, and probably favour that atom over a guest. A guest starts from that atom's band. The potential also relaxed three bowed paths for it, and r²SCAN ran the lowest that went another way, if that was about as low. Other neighbours' hops, and the vacancy's way back round the guest, weren't tried.", "definitions": "The substitution energy is that of exchanging a host atom for the guest, with both elements as reservoirs. It and the binding count from any lower state to which the host relaxed once its atom was put back (host_settled_by_eV). A vacancy's formation energy is against its own element too. The binding is positive where the guest makes the vacancy cheaper to form. The barrier is the path's top over its start. The activation over the host's own atom is the guest's barrier, less that atom's on the same hop and less the binding. An element's reference is its crystal, relaxed in each functional: body-centred cubic Nb; hexagonal close-packed Ti. A rate is (kT/h) exp(−barrier/kT), with that prefactor assumed, for a guest that is already at the start. It ignores the hop back, and so is no rate of diffusion. Neighbours lie within 0.45 Å of the sum of the two covalent radii. Charges and volumes are Bader's, and are null where the program warned of unstable basins at or beside the guest, and for Be, whose charges proved erratic. Moments are Hirshfeld's, and in a host that is otherwise no magnet a small one on the cell alone may be an artefact. atoms_near lists those within 3.6 Å of the guest, by their x, y and z from it in Å. band is at the one k-point, and gives each image's distance of the guest from its start in Å, and its energy in eV. Of the other bands, an unfinished one was usually stopped as too high, so its top is no saddle, and one to no well ends under 0.05 eV below its top. band's_warnings are the program's own codes. estimated_change_at_a_relaxed_volume_eV comes from the pressures and the bulk modulus, and isn't included in any value.", "lab_check": "This sort of host hasn't been checked. In metallic glasses, changes between guests in the main method's mean activation over the host's own atom missed those in measured activation energies of diffusion by 105% of their size.", "known_errors": "Sites differ, and one guest's barriers in one host scatter by a median 60% of their mean. A missed path leaves a barrier too high. Twice as many bowed paths from another seed moved 48 barriers by a mean of 0.000 eV (0.0% of their mean size). Going from the one k-point to the mesh moved 1309 barriers of voids and vacancies by a mean of 0.05 eV (5% of their mean size), and a 3×3×3 mesh then moved 16 voids' barriers by a mean of 0.02 eV (1% of their mean size). VASP's r²SCAN, on the same structures, differed from 23 barriers by a mean of 0.005 eV (0.5% of their mean size). The test of a top's order left 13 voids' barriers unchanged, 12 of them in metallic glasses. Three more, in trial cells of nitrides, gave no comparison, as the repeat found a lower start. No larger cell was tried.", "the_host": {"cells": "2 periodic cells with no surface, chosen from four or five for a low energy and no strong Bragg peak, though so small a cell can be partly ordered or demixed. Learned potentials quenched them from the melt (PET-MAD-S 1.6 at about 700 and 2000 K/ps), with springs to keep hot anions from pairing. The learned PET-MAD-S 1.6 annealed each briefly and kept whichever of 340 or more local disturbances, swaps of unlike atoms among them, lowered it, and r²SCAN relaxed it to about zero stress. Such a glass can still settle further, and a deposited film can be more porous, less pure or crystalline.", "atoms_in_a_cell": {"N": 60, "Ti": 60}, "in_r²SCAN_without_spin": {"density_g_cm3": 4.77, "one_cell's_rough_bulk_modulus_GPa": 200, "states_at_the_Fermi_level_per_eV_and_atom": 0.4, "mean_Bader_charges_e": {"N": -1.73, "Ti": 1.73}}}, "over_the_hops": {"on_Ti_sites": {"substitution_energy_eV": {"count": 4, "mean": {"r²SCAN": 1.1, "PBEsol": 1.01, "RPBE": 0.99}, "r²SCAN's_range": [0.93, 1.28], "r²SCAN's_standard_error": 0.07, "methods'_agreement_beyond_0.05_eV": {"on_each_member's_sign": {"agree": 4, "disagree": 0}, "on_each_pair's_order": {"agree": 5, "disagree": 0, "too_close_to_tell": 1}}}, "binding_to_the_vacancy_eV": {"count": 2, "mean": {"r²SCAN": 0.01, "PBEsol": 0.0, "RPBE": 0.03}, "r²SCAN's_range": [-0.09, 0.11], "r²SCAN's_standard_error": 0.1, "methods'_agreement_beyond_0.05_eV": {"on_each_member's_sign": {"agree": 1, "disagree": 0, "too_close_to_tell": 1}, "on_each_pair's_order": {"agree": 1, "disagree": 0}}}, "barrier_eV": {"count": 4, "mean": {"r²SCAN": 2.16, "PBEsol": 2.22, "RPBE": 1.95}, "r²SCAN's_range": [1.43, 3.41], "r²SCAN's_standard_error": 0.43, "methods'_agreement_beyond_0.05_eV": {"on_each_member's_sign": {"agree": 4, "disagree": 0}, "on_each_pair's_order": {"agree": 6, "disagree": 0}}}, "activation_over_the_host's_own_atom_eV": {"count": 2, "mean": {"r²SCAN": 0.52, "PBEsol": 0.48, "RPBE": 0.5}, "r²SCAN's_range": [0.36, 0.67], "r²SCAN's_standard_error": 0.15, "methods'_agreement_beyond_0.05_eV": {"on_each_member's_sign": {"agree": 2, "disagree": 0}, "on_each_pair's_order": {"agree": 1, "disagree": 0}}}}}, "hops": [{"hop": 1, "cell": 1, "between_sites_of": "Ti", "no_binding": "Beside the vacancy the guest led to an arrangement that is lower for the host's own atom too, and that gain would count as binding.", "doubts": ["Some of these results are doubtful; see the notes after them."], "barrier_eV": {"r²SCAN": 1.99, "PBEsol": 2.19, "RPBE": 1.81}, "end_over_start_eV": {"r²SCAN": 1.86, "PBEsol": 2.1, "RPBE": 1.84}, "substitution_energy_eV": {"r²SCAN": 1.1, "PBEsol": 0.98, "RPBE": 0.99}, "barrier_of_the_host's_own_atom_eV": {"r²SCAN": 0.94, "PBEsol": 0.95, "RPBE": 0.81}, "log10_of_the_hop's_rate_per_s": {"100 °C": {"r²SCAN": -14.0, "PBEsol": -16.6, "RPBE": -11.6, "spread": 5.0}, "400 °C": {"r²SCAN": -1.8, "PBEsol": -3.2, "RPBE": -0.4, "spread": 2.8}}, "in_r²SCAN": {"with_no_vacancy": {"distance_from_the_site_Å": 0.1, "neighbours": {"N": {"count": 6, "shortest_Å": 2.06, "mean_Å": 2.19}, "Ti": {"count": 8, "shortest_Å": 2.63, "mean_Å": 3.04}}, "charge_e": 1.97, "volume_Å³": 11.7, "moment_μB": 0.0}, "at_the_start": {"neighbours": {"N": {"count": 6, "shortest_Å": 2.09, "mean_Å": 2.21}, "Ti": {"count": 10, "shortest_Å": 2.63, "mean_Å": 3.12}}, "charge_e": 1.86, "volume_Å³": 12.2, "moment_μB": 0.0}, "at_the_top": {"neighbours": {"N": {"count": 5, "shortest_Å": 1.97, "mean_Å": 2.23}, "Ti": {"count": 8, "shortest_Å": 2.74, "mean_Å": 3.05}}, "charge_e": 1.67, "volume_Å³": 13.3, "moment_μB": 0.0}, "moving_most_across_the_top": "the guest", "at_the_end": {"neighbours": {"N": {"count": 4, "shortest_Å": 2.08, "mean_Å": 2.21}, "Ti": {"count": 10, "shortest_Å": 2.56, "mean_Å": 3.09}}, "charge_e": 1.13, "volume_Å³": 16.2, "moment_μB": 0.0}, "jump_Å": 2.99, "neighbours_left_behind": 11, "other_atoms_that_moved_over_1_Å": [], "band": [[0.0, 0.0], [0.3, 0.35], [1.1], [1.8, 1.3], [2.0, 1.15], [2.4, 1.65], [3.0, 2.01]], "band's_warnings": ["neb_end_point"], "moved_with_spin": false, "rise_in_the_cell's_pressure_from_start_to_top_GPa": 0.46, "estimated_change_at_a_relaxed_volume_eV": {"barrier": -0.01}}, "notes_on_the_results": {"doubts": ["At the start, a host atom lies over 1 Å from its place in the hop of the host's own atom.", "At the end, a host atom lies over 1 Å from its place in the hop of the host's own atom."]}}, {"hop": 2, "cell": 1, "between_sites_of": "Ti", "barrier_eV": {"r²SCAN": 1.83, "PBEsol": 1.84, "RPBE": 1.53}, "end_over_start_eV": {"r²SCAN": 0.04, "PBEsol": -0.05, "RPBE": -0.09}, "substitution_energy_eV": {"r²SCAN": 0.93, "PBEsol": 0.89, "RPBE": 0.87}, "binding_to_the_vacancy_eV": {"r²SCAN": 0.11, "PBEsol": 0.11, "RPBE": 0.1}, "activation_over_the_host's_own_atom_eV": {"r²SCAN": 0.67, "PBEsol": 0.59, "RPBE": 0.63}, "barrier_of_the_host's_own_atom_eV": {"r²SCAN": 1.05, "PBEsol": 1.15, "RPBE": 0.8}, "vacancy's_formation_energy_with_no_guest_eV": {"r²SCAN": 2.95, "PBEsol": 3.41, "RPBE": 2.58}, "log10_of_the_hop's_rate_per_s": {"100 °C": {"r²SCAN": -11.8, "PBEsol": -12.0, "RPBE": -7.8, "spread": 4.2}, "400 °C": {"r²SCAN": -0.5, "PBEsol": -0.6, "RPBE": 1.7, "spread": 2.3}}, "in_r²SCAN": {"with_no_vacancy": {"distance_from_the_site_Å": 0.1, "neighbours": {"N": {"count": 5, "shortest_Å": 2.1, "mean_Å": 2.24}, "Ti": {"count": 11, "shortest_Å": 2.77, "mean_Å": 3.11}}, "charge_e": 1.36, "volume_Å³": 14.6, "moment_μB": 0.0}, "at_the_start": {"neighbours": {"N": {"count": 5, "shortest_Å": 2.07, "mean_Å": 2.24}, "Ti": {"count": 10, "shortest_Å": 2.79, "mean_Å": 3.13}}, "charge_e": 1.5, "volume_Å³": 14.7, "moment_μB": 0.0, "atoms_near": "N 1.19 1.43 -0.89; N -0.30 -1.16 -1.73; N 0.61 -1.63 1.32; N -1.56 1.63 0.70; N -2.10 -1.27 0.48; Ti -0.55 -2.73 -0.21; Ti -0.66 1.45 2.51; Ti -1.26 -1.50 2.25; Ti 2.52 -1.53 0.55; Ti 2.35 1.80 0.99; Ti -2.99 0.40 1.00; Ti 0.28 0.31 -3.16; Ti 2.90 0.52 -1.44; Ti 1.52 -0.63 2.99; Ti 1.31 -2.26 -2.23"}, "at_the_top": {"neighbours": {"N": {"count": 3, "shortest_Å": 1.95, "mean_Å": 1.98}, "Ti": {"count": 8, "shortest_Å": 2.91, "mean_Å": 3.26}}, "charge_e": 1.75, "volume_Å³": 15.9, "moment_μB": 0.0, "atoms_near": "N 1.94 -0.20 0.02; N -1.02 0.33 1.64; N -0.60 0.03 -1.93; N 0.39 -2.63 -0.91; Ti 1.03 -1.31 -2.38; Ti -2.51 -0.34 -1.56; Ti 2.39 1.85 -0.30; Ti -2.42 -1.06 1.80; N 0.90 2.73 -1.76; N -1.05 3.12 0.76; Ti -0.04 0.07 3.40; Ti 0.31 1.50 -3.05; N -1.66 -2.77 1.34; Ti -1.65 2.15 2.31; Ti 3.01 0.40 1.87"}, "moving_most_across_the_top": "the guest", "at_the_end": {"neighbours": {"N": {"count": 5, "shortest_Å": 2.07, "mean_Å": 2.16}, "Ti": {"count": 10, "shortest_Å": 2.72, "mean_Å": 3.21}}, "charge_e": 1.75, "volume_Å³": 13.9, "moment_μB": 0.0}, "jump_Å": 2.8, "neighbours_left_behind": 10, "other_atoms_that_moved_over_1_Å": [], "band": [[0.0, 0.0], [0.1, 0.17], [0.5, 0.49], [0.9, 0.73], [1.4, 1.38], [1.8, 1.88], [2.5, 0.68], [2.8, 0.11]], "moved_with_spin": false, "rise_in_the_cell's_pressure_from_start_to_top_GPa": 1.28, "estimated_change_at_a_relaxed_volume_eV": {"barrier": -0.04}}}, {"hop": 3, "cell": 2, "between_sites_of": "Ti", "no_binding": "Beside the vacancy the guest led to an arrangement that is lower for the host's own atom too, and that gain would count as binding.", "barrier_eV": {"r²SCAN": 3.41, "PBEsol": 3.36, "RPBE": 3.1}, "end_over_start_eV": {"r²SCAN": 0.67, "PBEsol": 0.65, "RPBE": 0.52}, "substitution_energy_eV": {"r²SCAN": 1.09, "PBEsol": 1.02, "RPBE": 0.98}, "barrier_of_the_host's_own_atom_eV": {"r²SCAN": 2.2, "PBEsol": 2.25, "RPBE": 1.92}, "vacancy's_formation_energy_with_no_guest_eV": {"r²SCAN": 2.98, "PBEsol": 3.53, "RPBE": 2.64}, "log10_of_the_hop's_rate_per_s": {"100 °C": {"r²SCAN": -33.1, "PBEsol": -32.5, "RPBE": -29.0, "spread": 4.1}, "400 °C": {"r²SCAN": -12.4, "PBEsol": -12.0, "RPBE": -10.1, "spread": 2.3}}, "in_r²SCAN": {"with_no_vacancy": {"distance_from_the_site_Å": 0.1, "neighbours": {"N": {"count": 5, "shortest_Å": 2.06, "mean_Å": 2.13}, "Ti": {"count": 11, "shortest_Å": 2.67, "mean_Å": 3.13}}, "charge_e": 1.65, "volume_Å³": 13.0, "moment_μB": 0.0}, "at_the_start": {"neighbours": {"N": {"count": 5, "shortest_Å": 2.04, "mean_Å": 2.1}, "Ti": {"count": 11, "shortest_Å": 3.01, "mean_Å": 3.21}}, "charge_e": 1.94, "volume_Å³": 12.4, "moment_μB": 0.0, "atoms_near": "N 0.53 -1.80 0.78; N -0.57 1.27 1.51; N -1.93 -0.78 0.15; N 1.45 1.47 -0.59; N -0.53 0.36 -2.09; Ti 2.33 -1.36 1.33; Ti -1.27 -2.76 0.40; N -0.58 -2.44 -1.80; Ti 0.00 3.02 0.73; Ti 1.33 -2.64 -1.01; Ti 2.58 1.41 1.12; Ti 0.03 2.43 -2.00; Ti 2.84 0.06 -1.59; Ti 0.19 -1.13 -3.07; Ti -2.58 -1.16 -1.73; Ti -2.46 1.26 1.94; Ti 0.64 1.31 3.15"}, "at_the_top": {"neighbours": {"N": {"count": 4, "shortest_Å": 1.92, "mean_Å": 2.16}, "Ti": {"count": 8, "shortest_Å": 2.91, "mean_Å": 3.16}}, "charge_e": 1.96, "volume_Å³": 13.5, "moment_μB": 0.0, "atoms_near": "N -1.47 -0.68 -1.03; N -0.28 1.76 0.79; N 0.94 -1.75 -0.21; N 0.53 -0.19 2.71; N -2.32 0.01 1.64; N 1.81 1.55 -1.63; Ti -0.84 -2.68 -0.75; Ti 1.20 1.65 2.16; Ti 2.73 -1.21 0.38; Ti -2.15 1.85 1.08; Ti 0.59 2.94 -0.59; N -0.92 -2.50 1.74; Ti -3.21 -0.54 -0.16; Ti 3.02 1.53 0.07; N -0.17 0.52 -3.37; N 3.11 0.48 1.75"}, "moving_most_across_the_top": "the guest", "at_the_end": {"neighbours": {"N": {"count": 6, "shortest_Å": 1.99, "mean_Å": 2.15}, "Ti": {"count": 9, "shortest_Å": 2.91, "mean_Å": 3.08}}, "charge_e": 2.15, "volume_Å³": 10.8, "moment_μB": 0.0, "cell's_moment_μB": 0.6}, "jump_Å": 2.28, "neighbours_left_behind": 9, "other_atoms_that_moved_over_1_Å": [], "band": [[0.0, 0.0], [0.1, 0.21], [0.1, 0.39], [0.3, 1.29], [1.1, 3.28], [1.8, 1.4], [2.2, 0.68], [2.3, 0.58]], "moved_with_spin": false, "rise_in_the_cell's_pressure_from_start_to_top_GPa": 0.67, "estimated_change_at_a_relaxed_volume_eV": {"barrier": -0.01}}}, {"hop": 4, "cell": 2, "between_sites_of": "Ti", "barrier_eV": {"r²SCAN": 1.43, "PBEsol": 1.48, "RPBE": 1.37}, "end_over_start_eV": {"r²SCAN": -0.51, "PBEsol": -0.46, "RPBE": -0.37}, "substitution_energy_eV": {"r²SCAN": 1.28, "PBEsol": 1.14, "RPBE": 1.13}, "binding_to_the_vacancy_eV": {"r²SCAN": -0.09, "PBEsol": -0.11, "RPBE": -0.05}, "activation_over_the_host's_own_atom_eV": {"r²SCAN": 0.36, "PBEsol": 0.38, "RPBE": 0.37}, "barrier_of_the_host's_own_atom_eV": {"r²SCAN": 1.16, "PBEsol": 1.21, "RPBE": 1.05}, "vacancy's_formation_energy_with_no_guest_eV": {"r²SCAN": 2.35, "PBEsol": 2.69, "RPBE": 1.91}, "log10_of_the_hop's_rate_per_s": {"100 °C": {"r²SCAN": -6.4, "PBEsol": -7.1, "RPBE": -5.6, "spread": 1.5}, "400 °C": {"r²SCAN": 2.5, "PBEsol": 2.1, "RPBE": 2.9, "spread": 0.8}}, "in_r²SCAN": {"with_no_vacancy": {"distance_from_the_site_Å": 0.1, "neighbours": {"N": {"count": 4, "shortest_Å": 2.01, "mean_Å": 2.04}, "Ti": {"count": 10, "shortest_Å": 2.78, "mean_Å": 3.15}}, "charge_e": 1.68, "volume_Å³": 14.1, "moment_μB": 0.0}, "at_the_start": {"neighbours": {"N": {"count": 4, "shortest_Å": 1.95, "mean_Å": 2.03}, "Ti": {"count": 8, "shortest_Å": 2.81, "mean_Å": 3.1}}, "volume_Å³": 14.4, "moment_μB": 0.0, "cell's_moment_μB": 0.5}, "at_the_top": {"neighbours": {"N": {"count": 4, "shortest_Å": 1.9, "mean_Å": 2.07}, "Ti": {"count": 10, "shortest_Å": 2.82, "mean_Å": 3.29}}, "charge_e": 1.9, "volume_Å³": 14.5, "moment_μB": 0.1, "cell's_moment_μB": 0.4}, "moving_most_across_the_top": "the guest", "at_the_end": {"neighbours": {"N": {"count": 5, "shortest_Å": 2.0, "mean_Å": 2.16}, "Ti": {"count": 11, "shortest_Å": 2.71, "mean_Å": 3.23}}, "charge_e": 1.7, "volume_Å³": 13.3, "moment_μB": 0.0, "cell's_moment_μB": 0.4}, "jump_Å": 2.3, "neighbours_left_behind": 5, "other_atoms_that_moved_over_1_Å": [], "band": [[0.0, 0.0], [0.1, 0.21], [0.1, 0.27], [0.4, 0.77], [0.9, 1.39], [1.4, 1.02], [1.7, 0.67], [1.9, 0.21], [2.1, -0.31], [2.3, -0.55]], "moved_with_spin": false, "rise_in_the_cell's_pressure_from_start_to_top_GPa": -0.01, "estimated_change_at_a_relaxed_volume_eV": {"barrier": 0.0}}}], "run_times": ["r²SCAN relaxations and elastic bands in our DFT code, for a hop into a vacancy, 4 runs (119 atoms): 20 to 43 s each on one H200.", "searches for lower electronic states, and single points in r²SCAN, PBEsol and RPBE, in our DFT code, 6 runs (119 to 120 atoms): 33 to 145 s each on one H200.", "a search for paths on the learned potential PET-MAD-S 1.6, 4 runs (119 atoms): 612 to 1,042 s each on 4 vCPUs (AMD EPYC).", "r²SCAN relaxations and elastic bands in our DFT code, for a hop into a vacancy, 4 runs (119 atoms): 25 to 38 s each on one H100.", "searches for lower electronic states, and single points in r²SCAN, PBEsol and RPBE, in our DFT code, 8 runs (119 to 120 atoms): 34 to 156 s each on one H100.", "r²SCAN relaxations in our DFT code, of a guest on the host's site, 4 runs (120 atoms): 173 to 197 s each on 8 vCPUs (AMD EPYC 9755, Intel Xeon).", "r²SCAN relaxation of an element's crystal in our DFT code, 2 runs (1 to 2 atoms): 9 to 12 s each on 8 vCPUs (AMD EPYC).", "PBEsol relaxation of an element's crystal in our DFT code, 2 runs (1 to 2 atoms): 7 to 8 s each on 8 vCPUs (AMD EPYC).", "RPBE relaxation of an element's crystal in our DFT code, 2 runs (1 to 2 atoms): 6 to 8 s each on 8 vCPUs (AMD EPYC)."]}